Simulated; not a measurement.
{"formula": "Cu7Cd4As", "space_group": "Pnnm", "property": "orbital make-up of the electronic states", "method": {"name": "r²SCAN, with Löwdin's projections of the states", "program": "our DFT code", "known_error": "In our tests on 61 crystals, our DFT code and VASP agreed within 0.05 eV on a centre and 1 point on a share nine times in ten, but another choice of orbitals often changes a share by 10 to 60% of itself, and typically moves a centre by 0.1 eV, or by 0.3 for an early metal's d and 0.7 for a metal's p."}, "notes": ["Our DFT code projects the states on free atoms' orbitals, made orthogonal by Löwdin's method, and our own script averages over energy, so counts and shares are approximate.", "A shell's centre is the mean energy of the middle 80% of its filled states, over all its element's atoms, and its marks are the means around their 10% and 90% points. Its count includes its share of the bonds, so a formally empty shell has one too.", "In our tests against measurement (in arXiv:1505.05245 and arXiv:2007.11150), r²SCAN put the d states of Zn and Cd 1.6 to 3.2 eV too high.", "Energies are from the Fermi level, and states are counted down to −12 eV, or −17 for Cd 4d, As 4s and As 4p. A shell may have gaps between its marks, so its centre is a mean and needn't be a level. Weight in a distant band can pull a mark far out, and the centre too.", "Densities of states are of both spins, and are converged to about 5%, except beside narrow peaks and in dips. Those at the Fermi level are averaged over about 0.1 eV, so beside a steep edge they take in its tail."], "caution": "Some of these results are doubtful; see the notes after them.", "values": {"filled_shells": {"Cu 3d": {"electrons_per_atom": 9.8, "centre_eV": -3.19, "lower_mark_eV": -4.4, "upper_mark_eV": -2.2}, "Cd 4d": {"electrons_per_atom": 10.0, "centre_eV": -9.37, "lower_mark_eV": -9.8, "upper_mark_eV": -8.9}, "As 4s": {"electrons_per_atom": 1.8, "centre_eV": -11.88, "lower_mark_eV": -13.0, "upper_mark_eV": -4.2}, "As 4p": {"electrons_per_atom": 4.4, "centre_eV": -4.34, "lower_mark_eV": -7.6, "upper_mark_eV": -1.0}}, "states_at_the_fermi_level_per_eV_per_atom": 0.28, "mean_states_per_eV_per_atom_in_ranges_from_the_fermi_level": {"−1.5 to 0 eV": 0.34, "−0.3 to 0 eV": 0.27, "0 to 0.3 eV": 0.21, "0 to 1.5 eV": 0.21}, "shares_at_the_fermi_level_percent": {"Cu 3d": 16, "As 4p": 8, "As 4s": 2, "Cd 4d": 1, "the rest": 74}, "states_at_the_fermi_level_per_eV_per_atom_of_its_element": {"Cu 3d": 0.078, "Cd 4d": 0.006, "As 4s": 0.055, "As 4p": 0.25}}, "structure": {"cell": {"a": 7.125, "b": 9.851, "c": 5.063}, "sites": [["Cu", "2a", 0, 0, 0], ["Cu", "4g", 0.0182, 0.2505, 0], ["Cu", "8h", 0.239, 0.6221, 0.2552], ["Cd", "4g", 0.3414, 0.8685, 0], ["Cd", "4g", 0.406, 0.3661, 0], ["As", "2c", 0, 0.5, 0]], "relaxed_in": "r²SCAN", "starting_structure": "a measured one from the Crystallography Open Database"}, "ground_state": {"method": "r²SCAN", "program": "our DFT code", "energy_above_hull_meV_per_atom": 22, "magnetic_order": "none"}, "notes_on_the_results": {"notes": ["Within 1.5 eV of the Fermi level the density of states, per eV and atom and averaged over about 0.1 eV, is highest (0.47) at the lower end of that range. Within 1.5 eV of the Fermi level it is lowest (0.17) at +0.25 eV.", "The rest of the states lies in shells that aren't named, such as most elements' outer s, or in no orbital, as between the atoms. At the Fermi level it is so large that the named shells are a poor description. Most metals' empty p shells aren't projected on, so their neighbours' counts and shares take in part of that weight."]}, "run_times": {"this_property": ["Our DFT code, r²SCAN single point with density of states (24 atoms, 140 k-points, 819-point k-mesh for the density of states): 2.0 min on 16 vCPUs (Intel Xeon)."]}}